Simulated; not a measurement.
{"formula": "MgHgZn2Se4", "space_group": "I-42m", "property": "point defect", "of": {"defect": "Zn on Hg's site"}, "method": {"name": "r²SCAN+rVV10 supercell at one k-point, searched from several starting structures in PBEsol, corrected for its size, and set against HSE06's band edges", "program": "VASP 6.6.1, with our DFT code for the band edges and the permittivity, and pydefect 0.10.1 for the correction"}, "notes": ["Charges from +2 to −2 were calculated, in a supercell of 48 atoms whose images lie 10.9 Å apart. There, at one mean-value k-point, away from Γ, VASP relaxed 17 defect structures with PBEsol, and then, with r²SCAN+rVV10, the best at each charge that the defect held. A relaxation stops, often at its first step in the second functional, once it is predicted to gain under 4 meV more in the first or 8 meV in the second, and that gain is counted. One that runs out of steps may have up to 50 meV left. The size correction (after Kumagai and Oba) uses a static permittivity of 10.7 to 10.8 by axis.", "An electron that might trap itself beside it wasn't sought. Only the nearest neighbours are listed, so longer bonds may be left out.", "The remaining notes are on the crystal's structure and ground state.", "The gap in r²SCAN+rVV10 is typically 20 to 30% too narrow, by our tests.", "With spin–orbit coupling a gap in r²SCAN+rVV10 is usually too narrow, so it needn't be nearer the real one than the gap without."], "caution": "Some of these results are doubtful; see the notes after them.", "values": {"host_band_gap_eV": 1.98, "stable_charges": [0], "transition_levels": [], "formation_energy_with_fermi_level_at_valence_band_top_eV": {"0": -0.03}, "formation_energy_with_fermi_level_in_mid_gap_eV": -0.03, "growth_for_these_energies": {"favours_the_defect": "most", "chemical_potentials_from_elements_at_0_K_eV": {"Zn": -1.15, "Hg": 0.0}, "in_equilibrium_with": ["the phases into which the crystal would decompose, in its place", "solid HgSe from the Materials Project", "solid ZnSe from the Materials Project"]}}, "structure": {"cell": {"a": 5.789, "c": 11.845}, "sites": [["Mg", "2a", 0, 0, 0], ["Hg", "2b", 0, 0, 0.5], ["Zn", "4d", 0, 0.5, 0.25], ["Se", "8i", 0.2421, 0.2421, 0.1352]], "relaxed_in": "r²SCAN+rVV10", "starting_structure": "a calculated one from the Alexandria database"}, "ground_state": {"method": "r²SCAN+rVV10", "program": "our DFT code", "energy_above_hull_meV_per_atom": 29, "magnetic_order": "none"}, "notes_on_the_results": {"notes": ["Aligned by the mean electrostatic potential, HSE06's valence-band top lies 0.30 eV below r²SCAN+rVV10's, and its conduction-band bottom 0.23 eV above r²SCAN+rVV10's, whose gap is 1.44 eV with the supercell's settings. These values leave out spin–orbit coupling, which narrows the ground state's gap by 0.11 eV. Unless it is said below, a deep level stays put while those edges move, so its depth changes by that edge's shift.", "The defect is neutral at every Fermi level, with no level in the gap.", "At a charge of 0, it has 4 Se at 2.48 Å, where Hg had 4 Se at 2.65 Å.", "These energies put the crystal 29 meV per atom above its competing phases of other formulas, which is within the functional's error, so it is taken as level with them, which narrows the chemical potentials' range or fixes them.", "With the Fermi level at the valence-band top, the formation energy is 1.39 eV at a charge of +2. By these runs that charge is never stable, and in a larger cell the defect may not keep it.", "When neutral it costs about nothing, so it mixes freely with the host."], "on_the_method": {"known_error": "This sort of defect wasn't checked systematically, but donors' levels deeper than 0.1 eV were 0.4 eV from measured ones on average, and anion vacancies' 0.6 eV; formation energies were 0.5 eV off for Schottky and Frenkel pairs, nearly all in halides, and a like calculation of neutral oxygen vacancies was 0.8 eV off."}}, "run_times": {"this_property": ["Our DFT code, r²SCAN single point, 2 runs (8 atoms): 5 s (75 k-points) and 17 s (200 k-points) on 4 vCPUs (AMD EPYC).", "Our DFT code, r²SCAN single point with band energies, 2 runs (8 atoms, 75 k-points): 11 s (bands at 3 k-points) and 13 s (bands at 49 k-points) on 4 vCPUs (AMD EPYC).", "Our DFT code, HSE06 single point (8 atoms, 75 k-points): 39 s on 16 vCPUs (AMD EPYC).", "Our DFT code, r²SCAN single point with band energies (8 atoms, 5×5×5 k-mesh, bands at 4 k-points): 11 s on 4 vCPUs (AMD EPYC).", "Our DFT code, r²SCAN DFPT Γ-point phonons, permittivity and Born charges with their ground state (8 atoms, 147 k-points, further k-points of its own for the field's response): 54 s on 16 vCPUs (AMD EPYC).", "pydefect, finite-size charge corrections, 15 runs: 2 to 4 s each on 4 vCPUs (AMD EPYC), summing to 41 s.", "Its runs, timed or not, include those on the perfect crystal, and any on an element, but not those behind its hull of competing phases."]}}